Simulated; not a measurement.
{"formula": "CsHg2InBr4", "space_group": "P1", "property": "relaxed structure and formation energy", "method": {"name": "r²SCAN+rVV10", "program": "our DFT code"}, "notes": ["The values with spin–orbit coupling rest on a further run, with no atom moved. All the others leave it out. In our tests on six compounds, our DFT code and VASP differed by 0.01 eV per atom on average in the coupling's effect on the formation energy.", "The hull is built from a list of measured and predicted phases of these elements, in the same method. Most of those were relaxed by a learned potential and then loosely by DFT, which in a few left the potential's cell as it was.", "A label such as Hg1 counts that element's sites, in the structure's order.", "The formation energy is relative to bcc Cs, solid Hg, fcc In and solid Br₂.", "Our list of phases has no other structure of this formula, so none was compared.", "The gap of a halide in r²SCAN+rVV10 is typically 25 to 35% too narrow, by our tests."], "caution": "Some of these results are doubtful; see the notes after them.", "structure": {"cell": {"a": 6.521, "b": 6.862, "c": 6.746, "alpha": 100.23, "beta": 101.44, "gamma": 98.31}, "sites": [["Cs", "1a", 0, 0, 0], ["Hg", "1a", 0.1536, 0.5959, 0.3234], ["Hg", "1a", 0.6861, 0.813, 0.4181], ["In", "1a", 0.5246, 0.3914, 0.8258], ["Br", "1a", 0.2533, 0.1221, 0.5621], ["Br", "1a", 0.436, 0.7394, 0.8695], ["Br", "1a", 0.5658, 0.2735, 0.1635], ["Br", "1a", 0.8828, 0.4302, 0.7374]], "relaxed_in": "r²SCAN+rVV10", "before_relaxation": {"source": "a calculated one from the Alexandria database", "space_group": "P1", "cell": {"a": 6.894, "b": 7.225, "c": 7.524, "alpha": 98.71, "beta": 106.03, "gamma": 98.31}, "sites": [["Cs", "1a", 0, 0, 0], ["Hg", "1a", 0.1234, 0.6485, 0.3715], ["Hg", "1a", 0.6568, 0.828, 0.4455], ["In", "1a", 0.5054, 0.4138, 0.8644], ["Br", "1a", 0.2225, 0.1789, 0.603], ["Br", "1a", 0.4416, 0.7551, 0.9036], ["Br", "1a", 0.5357, 0.2912, 0.1697], ["Br", "1a", 0.8516, 0.4354, 0.8016]]}}, "values": {"formation_energy_eV_per_atom": -0.956, "energy_above_hull_meV_per_atom": 109, "cohesive_energy_eV_per_atom": 2.31, "band_gap_eV": 2.59, "gap_is_direct": false, "least_direct_gap_eV": 2.71, "density_g_per_cm3": 5.62, "volume_Å3_per_atom": 35.76, "magnetic_order": "none", "formation_energy_with_spin_orbit_eV_per_atom": -0.933, "band_gap_with_spin_orbit_eV": 2.57, "least_direct_gap_with_spin_orbit_eV": 2.69, "dimensions_of_bonding": 3, "is_polar": true, "nearest_neighbours_Å": {"In–Br": 2.51, "Hg–Hg": 3.46, "Cs–Br": 3.71}, "neighbours": {"Cs": "8 Br at 3.71 to 3.89 Å and 4 Hg (2 at 3.94, 1 at 4.08 and 1 at 4.15 Å)", "Hg1 and Hg2": "2 Hg at 3.46 to 3.70 Å and 2 Cs at 3.94 to 4.15 Å", "In": "4 Br (1 at 2.51, 2 at 2.52 and 1 at 2.53 Å) [InBr₄ tetrahedron, angles 105 to 115°]", "Br1, Br2, Br3 and Br4": "1 In at 2.51 to 2.53 Å and 2 Cs at 3.71 to 3.89 Å"}, "lowest_mixture_of_other_formulas": [{"formula": "Cs3In2Br9", "space_group": "P6_3/mmc", "share_of_atoms": 0.583, "formation_energy_eV_per_atom": -1.537, "structure_is_from": "Alexandria"}, {"formula": "Hg", "share_of_atoms": 0.25}, {"formula": "InBr3", "space_group": "C2/m", "share_of_atoms": 0.167, "formation_energy_eV_per_atom": -1.007, "structure_is_from": "the Materials Project"}], "energy_above_that_mixture_meV_per_atom": 109}, "notes_on_the_results": {"notes": ["DFT reaches this structure both by itself and after a learned potential has taken the relaxation's first steps. No distortion of lower symmetry was looked for, except any that an order of spins or orbitals brings, so the crystal may be unstable against one.", "The crystal's relaxation moved far from the starting structure.", "No moments survive from a start with parallel spins.", "The band gap is indirect, from Γ to a point near k = (0.19, 0.28, 0). The least direct gap lies at a point near k = (0.05, −0.25, 0). Here k is in the reciprocal axes of the conventional cell."], "on_the_method": {"known_error": "On compounds with a large volume per atom in our tests, it missed measured formation enthalpies by 0.06 eV per atom and volumes by 1.7% on average. Its competing phases and elements may have used any of our builds. Put on one zero, their energies agreed within 0.13 meV per atom in nine of ten, but about one magnetic run in fifty ended in another state."}}, "run_times": {"relaxation_and_ground_state": ["The learned potential PET-MAD, first guess at the structure, which DFT may not use (8 atoms): 17 s on 4 vCPUs (AMD EPYC).", "Our DFT code, r²SCAN+rVV10 single point, 2 runs (8 atoms): 9 s (3×3×3 k-mesh) and 27 s (36 k-points, spin-polarised) on 4 vCPUs (Intel Xeon).", "Our DFT code, r²SCAN+rVV10 single point (8 atoms, 36 k-points, spin-polarised): 8 s on 16 vCPUs (Intel Xeon).", "Our DFT code, r²SCAN+rVV10 relaxation, 5 runs (8 atoms): from 7 s (168 k-points, 2 steps) to 17 s (18 k-points, 6 steps) on 16 vCPUs, summing to 52 s.", "Our DFT code, r²SCAN+rVV10 single point with band energies, 2 runs (8 atoms, 36 k-points): 12 s (bands at 52 k-points) and 19 s (bands at 155 k-points) on 16 vCPUs (Intel Xeon).", "Our DFT code, r²SCAN+rVV10 single point with band energies (8 atoms, 36 k-points, bands at 15 k-points): 17 s on 4 vCPUs (Intel Xeon).", "Our DFT code, r²SCAN+rVV10+SOC single point with band energies (8 atoms, 3×3×3 k-mesh, bands at 15 k-points): 9 s on 16 vCPUs (Intel Xeon).", "Together these used 31 vCPU-minutes."]}}